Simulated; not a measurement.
{"material": "amorphous Pb₄₆Bi₃₉W₁₅ oxide", "nominal_atomic_percent": {"Bi": 15.63, "O": 59.92, "Pb": 18.44, "W": 6.01}, "how_its_cells_were_made": "The learned potential PET-MAD-S 1.6 cooled 6 melts of about 101 atoms (starting temperature 4000 to 4500 K) at 88 to 99 K/ps, with its pressure corrected to DFT's, to 45% of their starting temperature, and then to 300 K in a few ps. VASP, in r²SCAN+rVV10 without spin, then relaxed each glass's atoms and volume at 0 K. Springs kept the hot anions from pairing. So fast a quench leaves more disorder than a real glass has, and the composition may really crystallise or unmix.", "cells": 6, "density": {"method": "The volume that VASP's r²SCAN+rVV10 gave after the learned potential's quench.", "known_error": "It was 4% from the measured density (root mean square) in 45 oxide glasses and dense films.", "g_per_cm3": 8.24}, "thermal_conductivity": {"method": "Calculated by the harmonic theory of Allen and Feldman, in r²SCAN+rVV10 without spin, by our plane-wave PAW DFT code. That relaxed each cell's atoms again at its volume, to 0.003 eV/Å, and found its force constants by perturbation theory, at 500 eV and Γ. They were interpolated to 4×4×4 wavevectors, with the long-ranged forces of the Born charges. A mode's diffusivity sums its couplings to the others by the heat flux, and we gave that sum's delta function a Gaussian's standard deviation of 0.67 to 0.71 meV, which is four spacings of the lower half of the modes. The modes have Bose–Einstein statistics, and the structure is frozen at every temperature. Anharmonicity, the long free paths of sound waves, any electrons' heat and a film's interfaces are left out.", "known_error": "It usually reads low, and it failed its check on films. For about 55 bulk oxide glasses at room temperature, it gave a median 0.8 of the measured value, and 0.65 to 1.1 for eight in ten. About a quarter of those were measured as diffusivities, which we multiplied by our own heat capacities. For 19 oxide and nitride films the median was 0.8 too, but that range was 0.5 to 1.6, and it predicted the changes between one laboratory's films no better than assuming none. In–Zn and In–Ga–Zn oxides read 0.45 to 0.75, and no oxide of Hf or Zr could be checked. Other temperatures are nearly unchecked, and the cold values can be much lower still, as Si₃N₄'s was at 100 K.", "numerical_tests": "In tests on three to fourteen oxide cells each, other k-points, a higher cutoff or HSE06 moved the value at 300 K by under 2%. Twice the atoms moved Al₂O₃'s by 2%, and SiO₂'s by −1 ± 8%. VASP's force constants, with our own sum, agreed within 3% in two cells.", "cautions": ["Some of these results are doubtful; see the notes after them."], "at_300_k_w_per_m_k": 0.367, "its_standard_error_over_the_cells": 0.01, "by_cell_at_300_k_w_per_m_k": {"1": 0.348, "2": 0.366, "3": 0.409, "4": 0.36, "5": 0.335, "6": 0.382}, "thermal_diffusivity_at_300_k_mm2_per_s": 0.196, "by_temperature_w_per_m_k": {"100 K": 0.223, "150 K": 0.28, "200 K": 0.32, "250 K": 0.348, "300 K": 0.367, "400 K": 0.389, "500 K": 0.402, "600 K": 0.409}, "notes_on_the_results": {"cautions": ["In cells 3 and 6, some interpolated modes away from Γ are imaginary, and are left out."]}}, "minimum_thermal_conductivity": {"method": "Cahill and Pohl's formula, for comparison, with the speeds of sound from Voigt's averages of VASP's r²SCAN+rVV10 elastic constants. For those a learned potential proposed how the ions follow a strain.", "known_error": "For about 75 oxides and nitrides, the value at 300 K was a median 1.0 times the measured one, and 0.7 to 1.6 for eight in ten. Such cells' Young's moduli average about a fifth under the measured ones, so the speeds are probably a tenth low.", "longitudinal_and_transverse_speeds_km_per_s": [2.35, 1.25], "at_300_k_w_per_m_k": 0.38, "at_high_temperature_w_per_m_k": 0.39}, "thermodynamics": {"method": "Our harmonic sums over the same r²SCAN+rVV10 modes of our DFT code, at constant volume.", "known_error": "They weren't checked against measurements. They leave out anharmonicity, expansion, the glass transition and the configurational entropy.", "heat_capacity_j_per_g_k": {"100 K": 0.133, "150 K": 0.17, "200 K": 0.196, "250 K": 0.214, "300 K": 0.227, "400 K": 0.243, "500 K": 0.252, "600 K": 0.258}, "vibrational_entropy_at_300_k_j_per_k_and_mole_of_atoms": 30.6, "zero_point_energy_mev_per_atom": 50.7}, "vibrations": {"method": "Our sums over the same harmonic r²SCAN+rVV10 modes and Allen–Feldman diffusivities of our DFT code, with the cells pooled. A participation ratio is 1 where all atoms share a mode's energy equally.", "known_error": "They weren't checked against measurements. In four cells of various glasses, VASP's wavenumbers agreed within about 5 cm⁻¹ (root mean square). So small a cell describes the lowest band poorly, and overstates a localised mode's participation ratio.", "columns": ["per cent of the modes", "their mean diffusivity in mm²/s", "per cent of the conductivity at 300 K", "their mean participation ratio at Γ", "per cent of the infrared intensity at Γ, by the Born charges of every cell"], "by_wavenumber_per_cm": {"0 to 50": [10.7, 0.311, 20.3, 0.26, 0.8], "50 to 100": [17.6, 0.194, 20.7, 0.28, 2.8], "100 to 150": [12.8, 0.142, 10.8, 0.31, 4.4], "150 to 200": [7.3, 0.128, 5.4, 0.25, 4.6], "200 to 250": [5.9, 0.179, 5.9, 0.22, 8.8], "250 to 300": [6.4, 0.2, 6.8, 0.22, 11.2], "300 to 350": [7.5, 0.212, 8.0, 0.23, 10.4], "350 to 400": [6.4, 0.221, 6.6, 0.22, 8.8], "400 to 450": [5.2, 0.22, 5.0, 0.18, 8.6], "450 to 500": [4.4, 0.216, 3.9, 0.18, 7.0], "500 to 550": [3.7, 0.191, 2.6, 0.13, 6.0], "550 to 600": [2.7, 0.163, 1.5, 0.1, 4.5], "600 to 650": [2.1, 0.141, 0.9, 0.08, 4.6], "650 to 700": [1.3, 0.135, 0.5, 0.06, 4.1], "700 to 750": [1.1, 0.152, 0.4, 0.06, 4.0], "750 to 800": [1.4, 0.12, 0.3, 0.07, 4.5], "800 to 850": [1.4, 0.094, 0.3, 0.06, 3.7], "850 to 900": [0.8, 0.013, 0.0, 0.03, 0.6], "900 to 950": [1.1, 0.005, 0.0, 0.04, 0.6], "950 to 1000": [0.1, 0.002, 0.0, 0.01, 0.0]}}, "dielectric_response": {"method": "Perturbation theory in r²SCAN+rVV10 by our DFT code, on a shifted 2×2×2 mesh, with the ions' part from the harmonic modes at Γ. One soft mode can dominate that part in a cell, so these are medians over every cell.", "known_error": "These weren't themselves checked against measurements. In 356 oxide cells both constants were a median 2% above those of a method in VASP, whose static constant erred by about 25% against measured oxides. That one was 1.6 to 1.8 times too high for five of nine films with much La or Zr, and only 0.4 to 0.6 of the four highest measured constants, those of Nb₂O₅, SrTa₂O₆, LaLuO₃ and a bismuth borate.", "electronic_dielectric_constant": 5.0, "static_dielectric_constant": 24.2, "mean_born_charges_e": {"Bi": 3.88, "O": -2.45, "Pb": 2.93, "W": 5.41}}, "run_times": ["r²SCAN+rVV10 relaxation, perturbation theory with a field and Allen–Feldman sums in our DFT code, 6 runs (100 to 102 atoms): 954 to 1,350 s each on 16 vCPUs (AMD EPYC, Intel Xeon)."]}